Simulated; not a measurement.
{"formula": "Sn4OS3", "space_group": "Pmn2_1", "property": "refractive index and optical absorption", "method": {"name": "r²SCAN+rVV10 by independent particles, moved to HSE06's gap, without excitons, local fields, phonons or spin–orbit coupling", "program": "dft", "known_error": "In our tests on 54 crystals with direct gaps over 1.2 eV, it missed the refractive index measured below the gap by 3% on average, while Abbe numbers were about a quarter too high, and absorption near the edge was often only half the measured."}, "notes": ["The onsets share the error of HSE06's gap. In our tests on 150 semiconductors to which it gave 1 to 4 eV, HSE06 missed the measured gap by 0.3 eV on average, and was up to about 1 eV too narrow in ionic ones.", "Coordinates of k are in the reciprocal axes of the conventional cell."], "caution": "The crystal's structure or ground state is in some doubt; see the notes after the results.", "values": {"refractive_index_at_long_wavelengths": 3.17, "electronic_permittivity": 10.0, "refractive_index_at_589_nm": 3.98, "refractive_index_at_589_nm_by_polarisation": {"along a": 4.33, "along b": 3.9, "along c": 3.69}, "birefringence_at_long_wavelengths": 0.1, "birefringence_at_589_nm": 0.638, "abbe_number": null, "onset_of_direct_absorption_at_1_per_μm_eV": 1.79, "onset_above_band_gap_eV": 0.73, "onset_of_direct_absorption_at_10_per_μm_eV": 1.93, "direct_absorption_at_589_nm_per_μm": 16, "efficiency_of_an_ideal_solar_cell_0.5_μm_thick_by_direct_absorption_percent": 13.7}, "structure": {"cell": {"a": 9.858, "b": 6.798, "c": 5.945}, "sites": [["Sn", "2a", 0, 0.1115, 0], ["Sn", "2a", 0, 0.7415, 0.4617], ["Sn", "4b", 0.1883, 0.7086, 0.9625], ["O", "2a", 0, 0.6445, 0.7957], ["S", "2a", 0, 0.1051, 0.5696], ["S", "4b", 0.2166, 0.3369, 0.0504]], "relaxed_in": "r²SCAN+rVV10", "starting_structure": "a calculated one from the Alexandria database"}, "ground_state": {"method": "r²SCAN+rVV10", "program": "dft", "energy_above_hull_meV_per_atom": 118, "magnetic_order": "none"}, "notes_on_the_results": {"notes": ["Every transition is moved up by 0.29 eV, which makes the least direct gap 1.78 eV, as in HSE06. The band gap in HSE06 is 1.06 eV, and without phonons nothing is absorbed between the two.", "The transition across r²SCAN+rVV10's least direct gap, at the zone-boundary point k = (0.5, 0, 0.5), is weak: its Kane energy 2|p|²/m is 0.77 eV, as a mean over polarisations (0.84 along a, 1.4 along b and 0.02 along c). Several states lie at each end, and the Kane energy is summed over those at one end. The first transition at that point whose mean Kane energy is 1 eV or more lies 0.19 eV higher.", "The polarisations' onsets lie close together: their spread, from where one reaches 1 per μm to where all do, is 0.04 eV.", "Up to 9 eV, the mean ε₂, smoothed by 0.1 eV, has peaks of 16 at 3.1 eV and 11 at 4.6 eV.", "Light of 589 nm lies above the direct gap, so the index there is the real part of a complex one, which we haven't tested and which can change fast with the wavelength. The mean index doesn't rise from 656 nm to 486, where it is 4.18 and 3.81, so it has no Abbe number.", "Sunlight (AM1.5G) offers 45.2 mA/cm² above the band gap of 1.06 eV, of which a film 500 nm thick on a mirror, with no reflection at its front, absorbs 19.9 by direct transitions. With only the radiative loss of a perfect absorber with that gap, a film's efficiency would be 13.7%. With so indirect a gap a real film also absorbs with a phonon's help, as silicon does, and could be far more efficient.", "The remaining notes are on the crystal's structure and ground state.", "At its size, the gap in r²SCAN+rVV10 is typically 20 to 40% too narrow, by our tests, and can be under half the real one."]}, "run_times": {"this_property": ["HSE06 single point with band energies (16 atoms, 54 k-points, bands at 8 k-points): 30 s on 32 vCPUs (AMD EPYC).", "r²SCAN+rVV10 single point with independent-particle optics (16 atoms, 90 k-points, 45-point k-mesh for the optics, 153 bands, k·p interpolation between the k-points): 99 s on 4 vCPUs (AMD EPYC).", "r²SCAN+rVV10 single point with independent-particle optics (16 atoms, 90 k-points, 1 k-point for the optics, 25 empty bands): 71 s on 4 vCPUs (AMD EPYC).", "Together these used 27 vCPU-minutes."]}}